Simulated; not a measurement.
{"formula": "PdCu3Zn", "space_group": "C2/m", "property": "electric field gradients and quadrupole couplings", "method": {"name": "r²SCAN", "program": "our DFT code", "known_error": "In our tests on 74 crystals, 83 quadrupole couplings of various elements lay typically 10% from the measured ones, and within 25% four times in five, though small ones can be far off."}, "notes": ["The gradients are for atoms at rest. Vzz is the tensor's principal value of largest size. A coupling is the size of eQVzz/h, for the isotope's tabulated quadrupole moment Q (Stone, IAEA, INDC(NDS)-0833, 2021). A site's number counts its element's sites in the structure's order.", "The gradient at Pd is what is left of large parts that cancel. In our repeats of gradients over 0.3 × 10²¹ V/m² that passed our other checks, our DFT code's and VASP's sizes differed by over a quarter at 3 of 36 sites of Pd and 12 of 55 of Pt."], "caution": "Some of these results are doubtful; see the notes after them.", "structure": {"cell": {"a": 7.157, "b": 4.113, "c": 8.865, "beta": 105.25}, "sites": [["Pd", "4i", 0.2495, 0, 0.2485], ["Cu", "4i", 0.0466, 0, 0.6392], ["Cu", "4i", 0.1466, 0, 0.9405], ["Cu", "4i", 0.3509, 0, 0.5522], ["Zn", "4i", 0.4498, 0, 0.8497]], "relaxed_in": "r²SCAN", "starting_structure": "a calculated one from the Alexandria database"}, "values": {"sites": {"Pd": {"Vzz_1e21_V_per_m2": -3.27, "asymmetry": 0.01, "isotope": "105Pd", "quadrupole_coupling_size_MHz": 52.2, "highest_NQR_line_MHz": 15.7}, "Cu1": {"Vzz_1e21_V_per_m2": 0.9, "asymmetry": 0.01, "Vzz_axis": "towards a neighbouring Cu", "isotope": "63Cu", "quadrupole_coupling_size_MHz": 4.77, "highest_NQR_line_MHz": 2.39}, "Cu2": {"Vzz_1e21_V_per_m2": -2.03, "asymmetry": 0.0, "Vzz_axis": "along its bonds to Cu and Pd", "isotope": "63Cu", "quadrupole_coupling_size_MHz": 10.8, "highest_NQR_line_MHz": 5.41}, "Cu3": {"Vzz_1e21_V_per_m2": -0.27, "asymmetry": 0.05, "Vzz_axis": "along its bonds to Pd and Zn", "isotope": "63Cu", "quadrupole_coupling_size_MHz": 1.41, "highest_NQR_line_MHz": 0.706}, "Zn": {"Vzz_1e21_V_per_m2": 2.93, "asymmetry": 0.01, "isotope": "67Zn", "quadrupole_coupling_size_MHz": 8.65, "highest_NQR_line_MHz": 2.59}}}, "ground_state": {"method": "r²SCAN", "program": "our DFT code", "energy_above_hull_meV_per_atom": 95, "magnetic_order": "none"}, "notes_on_the_results": {"notes": ["At Cu3, a coarser mesh of k-points changes the gradient by 18%.", "By Löwdin's projections, Cu1's d orbitals hold 9.80 electrons, and dxy + dx²−y² − (dxz + dyz)/2 − dz² is +0.01, with z along the axis of Vzz; Cu2's d orbitals hold 9.82 electrons, and dxy + dx²−y² − (dxz + dyz)/2 − dz² is 0.00, with z along the axis of Vzz; Cu3's d orbitals hold 9.81 electrons, and dxy + dx²−y² − (dxz + dyz)/2 − dz² is 0.00, with z along the axis of Vzz. These counts move charge from anions to cations, so they compare only between sites with like neighbours, and to about 0.03 electron. A positive imbalance makes Vzz more positive, but uneven p orbitals, which aren't counted, often outweigh it.", "At Pd and Zn, a coarser mesh of k-points may change the gradient by up to a quarter, or by 0.04 × 10²¹ V/m² where it is small.", "The remaining notes are on the crystal's structure and ground state.", "The crystal's structure is within 0.1 Å of space group R-3m.", "Started from a learned potential's guess instead, DFT relaxes the crystal into another form, with space group C2/m and 12.57 Å³ per atom, which is 18 meV per atom lower, and which the energy above the hull doesn't count."]}, "run_times": {"this_property": ["Our DFT code, r²SCAN single point with electric field gradients, 2 runs (10 atoms): 27 s (1,536 k-points) and 48 s (3,200 k-points) on 16 vCPUs (AMD EPYC).", "Our DFT code, r²SCAN single point (10 atoms, 720 k-points): 56 s on 16 vCPUs (Intel Xeon).", "Together these used 35 vCPU-minutes."]}}